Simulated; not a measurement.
{"formula": "Cu4HfTe4", "space_group": "I-42m", "property": "lattice thermal conductivity", "of": {"temperature_K": 300}, "method": {"name": "the phonons' Boltzmann equation with three-phonon, four-phonon and isotope scattering, and wave-like tunnelling between branches, on forces from r²SCAN+rVV10", "program": "The DFT code, phono3py 4.13 and FourPhonon 1.3, with our own scripts for the force constants", "known_error": "In our test of r²SCAN near 300 K on 44 crystals that are bonded in three dimensions, it lay typically 13% above single crystals' measured values and 50% above polycrystals', and one in ten was off by a factor of 2."}, "notes": ["The crystal is taken as perfectly ordered, and any mixing of its elements on one kind of site, as in a solid solution, would usually lower the conductivity, and greatly if their masses differ widely.", "The conductivity is a mean over directions, for the perfect lattice as it is at 0 K, whether or not that survives to this temperature.", "The force constants were fitted to the forces in 132 randomly displaced supercells, with Born charges found by perturbation theory with r²SCAN.", "The strongest bonds set the cubic forces' share, which says little of a loosely held atom.", "The carriers' medians are weighted by the heat that each mode carries, and that of the free path needn't be the product of the other two. These medians follow whichever modes still carry the heat, so more scattering can raise them.", "Branches are counted from the lowest at each wavevector.", "The phonons' mesh has 1,210 wavevectors, and a listed mode's share of the heat is that of all its equivalent wavevectors together. The modes nearest Γ also stand for the longer waves that the mesh misses, so their shares, and those of the lowest frequencies, depend on the mesh.", "Tunnelling between branches is in the conductivity, and is left out of the shares of the heat and of the medians.", "An element's sites are numbered in the order in which the structure lists them.", "Wavevectors q are in the reciprocal axes of the conventional cell.", "The values leave out spin–orbit coupling.", "The remaining notes are on the crystal's structure and ground state.", "r²SCAN+rVV10 puts Cu's and Ag's filled d levels too high, so such a compound's gap is typically 0.6 to 1.1 eV too narrow, and can close."], "structure": {"cell": {"a": 5.973, "c": 12.214}, "sites": [["Cu", "4c", 0, 0.5, 0], ["Cu", "4e", 0, 0, 0.2327], ["Hf", "2a", 0, 0, 0], ["Te", "8i", 0.2357, 0.2357, 0.3721]], "relaxed_in": "r²SCAN+rVV10", "starting_structure": "a calculated one from the Alexandria database"}, "values": {"conductivity_W_per_m_K": 3.6, "conductivity_by_axis_W_per_m_K": {"a": 3.8, "b": 3.8, "c": 3.2}, "isotopically_pure_conductivity_W_per_m_K": 3.6, "conductivity_in_100_nm_grains_W_per_m_K": 1.9, "conductivity_by_axis_within_one_100_nm_grain_W_per_m_K": {"a": 2.1, "b": 2.1, "c": 1.6}, "frequency_below_which_heat_is_carried_in_100_nm_grains_cm-1": {"50%": 40, "90%": 71}, "percent_of_heat_by_the_lowest_three_branches_in_100_nm_grains": 78, "lattice_thermal_diffusivity_mm2_per_s": 2.2, "isochoric_heat_capacity_MJ_per_m3_K": 1.65, "heat_carriers": {"median_free_path_nm": 79, "median_speed_km_per_s": 1.8, "median_lifetime_ps": 37, "percent_of_heat_capacity_that_carries_half_the_heat": 0.68}, "frequency_below_which_heat_is_carried_cm-1": {"50%": 31, "90%": 60}, "percent_of_heat_by_frequency_cm-1": {"0 to 20": 28, "20 to 30": 19, "30 to 40": 22, "40 to 50": 13, "50 to 60": 8, "60 to 70": 4, "70 to 80": 3, "over 80": 4}, "percent_of_heat_by_branch": {"1": 33, "2": 31, "3": 24, "4": 3, "5": 2, "6": 2, "7 to 27": 5}, "modes_that_carry_the_most_heat": [{"branch": 1, "at": "q = (1/11, 0, 0)", "equivalent_wavevectors": 4, "frequency_cm-1": 11, "speed_km_per_s": 2.1, "lifetime_ps": 330, "percent_of_heat": 4.6}, {"branch": 3, "at": "q = (1/11, 0, 0)", "equivalent_wavevectors": 4, "frequency_cm-1": 17, "speed_km_per_s": 3.4, "lifetime_ps": 110, "percent_of_heat": 4.0}, {"branch": 2, "at": "q = (1/11, 0, 0)", "equivalent_wavevectors": 4, "frequency_cm-1": 12, "speed_km_per_s": 2.3, "lifetime_ps": 170, "percent_of_heat": 2.9}, {"branch": 3, "at": "q = (1/11, 0, 1/5)", "equivalent_wavevectors": 8, "frequency_cm-1": 28, "speed_km_per_s": 3.5, "lifetime_ps": 37, "percent_of_heat": 2.7}, {"branch": 2, "at": "q = (1/11, 0, 1/5)", "equivalent_wavevectors": 8, "frequency_cm-1": 17, "speed_km_per_s": 2.2, "lifetime_ps": 89, "percent_of_heat": 2.5}, {"branch": 1, "at": "q = (1/11, 0, 1/5)", "equivalent_wavevectors": 8, "frequency_cm-1": 13, "speed_km_per_s": 1.7, "lifetime_ps": 140, "percent_of_heat": 2.4}, {"branch": 2, "at": "q = (0, 0, 1/5)", "equivalent_wavevectors": 2, "frequency_cm-1": 12, "speed_km_per_s": 2.1, "lifetime_ps": 300, "percent_of_heat": 2.3}, {"branch": 1, "at": "q = (0, 0, 1/5)", "equivalent_wavevectors": 2, "frequency_cm-1": 12, "speed_km_per_s": 2.1, "lifetime_ps": 300, "percent_of_heat": 2.3}], "heat_capacity_weighted_anharmonic_linewidth_percent_of_frequency": 2.8, "cubic_forces_at_classical_thermal_displacements_percent_of_harmonic": 19, "four_phonon_percent_of_heat_carrying_phonons_scattering": 9, "tunnelling_percent_of_conductivity": 2}, "ground_state": {"method": "r²SCAN+rVV10", "program": "dft", "energy_above_hull_meV_per_atom": 54, "magnetic_order": "none"}, "notes_on_the_results": {"notes": ["The conductivity would be 10% higher without four-phonon scattering, and unchanged in the relaxation-time approximation.", "Our own correction for the longest sound waves, which phono3py's mesh samples poorly, gives 13% of the conductivity.", "The grains' walls are taken to scatter every phonon. The conductivity in grains includes 0.09 W/(m K) of tunnelling, which was calculated again with the walls' scattering added to the modes' widths. The values by axis within one grain include tunnelling.", "By the fitted force constants, the lowest optical mode at Γ is 61 cm⁻¹, moving the atoms mostly perpendicular to c, with 64% of its kinetic energy on Te and 35% on Cu (17% on Cu1 and 17% on Cu2); and the lowest mode of the waves that double the cell, at q = (1/2, 1/2, 0), is 38 cm⁻¹, with 66% of its kinetic energy on Te and 34% on Cu (18% on Cu1 and 16% on Cu2). Under 40 cm⁻¹ the fit can be off by tens of cm⁻¹, and can hide a weak instability. A mode can be low because its atoms are heavy, so these shares needn't show which atom is held most loosely.", "A separate calculation of its harmonic spectrum, by frozen waves, found no imaginary mode at its own wavevectors."]}, "run_times": {"this_property": ["Drawing of randomly displaced supercells: 1 s on 4 vCPUs (AMD EPYC).", "r²SCAN+rVV10 single point, 132 runs: from 9 s (27 atoms, 12 k-points) to 32 s (45 atoms, 16 k-points) on 16 vCPUs, summing to 37 min.", "r²SCAN+rVV10 single point, 4 runs (27 atoms, 9 k-points): 18 to 20 s each on 4 vCPUs (AMD EPYC), summing to 77 s.", "r²SCAN DFPT permittivity and Born charges with their ground state (9 atoms, 75 k-points, further k-points of its own for the field's response): 25 s on 16 vCPUs (AMD EPYC).", "phono3py and FourPhonon, phonon Boltzmann transport with three-phonon scattering and randomly sampled four-phonon processes, after a fit of force constants to given forces (9 atoms, 1,210 three-phonon q-points): 3.3 min on 16 vCPUs (AMD EPYC).", "Together these used 11 vCPU-hours."]}}